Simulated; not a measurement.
{"formula": "Rb2(C6HO4Cl2)2(C6H2O4Cl2)·6H2O", "space_group": "P-1", "property": "point defect", "of": {"defect": "Cl vacancy", "site_is_one_of": [["Cl", "2i", 0.1192, 0.6162, 0.1529], ["Cl", "2i", 0.1755, 0.7351, 0.7981], ["Cl", "2i", 0.4555, 0.3169, 0.4522]]}, "method": {"name": "DD-RSH-CAM supercell at one k-point, with the atoms held where r²SCAN+rVV10 left them after a search in PBEsol, and corrected for its size", "program": "VASP 6.6.1, with our DFT code for the band gap and the permittivities, and pydefect 0.10.1 for the correction", "known_error": "Seven anion vacancies' levels were 0.2 eV from measured ones on average."}, "notes": ["Charges from +3 to −1 were calculated, in a supercell of 120 atoms whose images lie 9.4 Å apart. There, at one mean-value k-point, away from Γ, VASP relaxed eleven defect structures with PBEsol, and then, with r²SCAN+rVV10, the best at each charge that the defect held. A relaxation stops, often at its first step in the second functional, once it is predicted to gain under 4 meV more in the first or 8 meV in the second, and that gain is counted. One that runs out of steps may have up to 50 meV left. The size correction (after Kumagai and Oba) uses a static permittivity of 5.1 to 8.7 by axis.", "Only the nearest neighbours are listed, so longer bonds may be left out.", "In our tests on nine oxides of Zn, Cd or main-group metals, DD-RSH-CAM's gap was always wider than the measured one, by 0.7 eV on average. So this gap may be too wide, and levels may lie nearer one edge or both than is given.", "The remaining notes are on the crystal's structure and ground state.", "The gap in r²SCAN+rVV10 is typically 20 to 30% too narrow, by our tests."], "caution": "Some of these results are doubtful; see the notes after them.", "structure": {"cell": {"a": 9.085, "b": 9.1, "c": 9.418, "alpha": 93.26, "beta": 97.67, "gamma": 117.9}, "sites": [["Rb", "2i", 0.1701, 0.2611, 0.0512], ["H", "2i", -0.0067, 0.3363, 0.5475], ["H", "2i", 0.0455, 0.9397, 0.7001], ["H", "2i", 0.0871, 0.2219, 0.4119], ["H", "2i", 0.162, 0.4857, 0.5195], ["H", "2i", 0.144, 0.0445, 0.3989], ["H", "2i", 0.2314, 0.4001, 0.7164], ["H", "2i", 0.3674, 0.5553, 0.8281], ["H", "2i", 0.433, 0.3697, 0.804], ["C", "2i", 0.3122, 0.7909, 0.1621], ["C", "2i", 0.312, 0.9444, 0.1365], ["C", "2i", 0.3334, 0.9862, 0.4679], ["C", "2i", 0.3564, 0.8362, 0.4933], ["C", "2i", 0.3688, 0.9141, 0.8174], ["C", "2i", 0.3713, 0.0689, 0.804], ["C", "2i", 0.4578, 0.7773, 0.1804], ["C", "2i", 0.4743, 0.1406, 0.4757], ["C", "2i", 0.4843, 0.1021, 0.1468], ["O", "2i", 0.0765, 0.1343, 0.3374], ["O", "2i", 0.1125, 0.3716, 0.5447], ["O", "2i", 0.1769, 0.952, 0.4414], ["O", "2i", 0.1826, 0.9565, 0.1061], ["O", "2i", 0.2282, 0.6986, 0.4847], ["O", "2i", 0.2446, 0.0901, 0.7807], ["O", "2i", 0.3087, 0.432, 0.8102], ["O", "2i", 0.4521, 0.6328, 0.1877], ["O", "2i", 0.4818, 0.2336, 0.1216], ["Cl", "2i", 0.1192, 0.6162, 0.1529], ["Cl", "2i", 0.1755, 0.7351, 0.7981], ["Cl", "2i", 0.4555, 0.3169, 0.4522]], "relaxed_in": "r²SCAN+rVV10", "starting_structure": "a measured one from the Crystallography Open Database"}, "values": {"host_band_gap_eV": 3.28, "stable_charges": [1, 0], "transition_levels": [{"charges": "+1/0", "above_valence_band_eV": null, "below_conduction_band_eV": null}]}, "ground_state": {"method": "r²SCAN+rVV10", "program": "our DFT code", "energy_above_hull_meV_per_atom": 216, "magnetic_order": "none"}, "notes_on_the_results": {"notes": ["VASP then ran DD-RSH-CAM on three of the defect's structures and on the perfect cell, with the atoms held. Those are the states that were stable in r²SCAN or might become so, and the hybrid hasn't tested any other charge. The valence-band top is the perfect cell's highest level, moved by r²SCAN's step from its k-point to the true top, and the gap of 3.3 eV is DD-RSH-CAM's by our DFT code. DD-RSH-CAM's share of exact exchange falls from 100% at short range to 30% at long range, which is the inverse of the crystal's electronic permittivity, and is half way between at 0.4 Å.", "A carrier that is widely spread in r²SCAN isn't shown to be localised in the hybrid. In so small a cell its exchange with itself and the size correction then make its level too deep, so that isn't settled.", "As the Fermi level rises through the gap, the defect's charge goes from +1 to 0. (+1/0) isn't settled, and came out 2.37 eV above the valence-band top and 0.92 eV below the conduction-band bottom. No negative state was found to be stable in the gap.", "Counting from the valence-band top, the study from r²SCAN+rVV10's energies, in HSE06's gap of 2.0 eV, has (+1/0) not settled.", "At a charge of +1, one O atom nearby moves 1.9 Å towards the site, and then has 1 C at 1.16 Å, and two C have formed a bond of 1.51 Å. At a charge of 0, with one unpaired electron and 56% of the atoms' spin on two O and two C, one O atom nearby moves 1.9 Å towards the site, and then has 1 C at 1.16 Å, and 4 atoms have between them formed 1 H–O bond of 1.07 Å and 1 C–C bond of 1.50 Å.", "At a charge of 0, DD-RSH-CAM leaves a force of 2.2 eV/Å, net of any in the perfect cell, on an atom, so that state might gain up to some tenths of an eV by relaxing. At a charge of 0 the structure wasn't relaxed in the hybrid, and may spread the electron too far in so polar a crystal, so its level may be deeper.", "It didn't settle on every site, so a lower one may have been missed.", "The remaining notes are on the crystal's structure and ground state.", "Its volume ends 7% smaller than in the measured structure from which it began.", "The crystal's strongest bonds, judged by their lengths, formed layers before its relaxation, and now form a three-dimensional network."]}, "run_times": {"this_property": ["Our DFT code, r²SCAN DFPT permittivity and Born charges with their ground state (60 atoms, 48 k-points, further k-points of its own for the field's response): 83 s on 16 vCPUs (AMD EPYC).", "Our DFT code, RPA@r²SCAN dielectric matrix at one q-point with its ground state (60 atoms, 1 k-point, 2,818 empty bands, 100 eV screening cutoff): 5.8 min on 16 vCPUs (Intel Xeon).", "Our DFT code, DD-RSH-CAM single point (60 atoms, 18 k-points): 5.7 min on 32 vCPUs (Intel Xeon).", "Our DFT code, DD-RSH-CAM's screened stand-in single point with band energies (60 atoms, 18 k-points, bands at 1 k-point): 5.9 min on 32 vCPUs (Intel Xeon).", "Our DFT code, r²SCAN single point, 2 runs (60 atoms): 12 s (18 k-points) and 28 s (60 k-points) on 16 vCPUs (AMD EPYC).", "Our DFT code, r²SCAN single point with band energies, 3 runs (60 atoms): from 18 s (18 k-points, bands at 22 k-points) to 38 s (18 k-points, bands at 96 k-points) on 16 vCPUs, summing to 77 s.", "Our DFT code, HSE06 single point with band energies (60 atoms, 18 k-points, bands at 1 k-point): 6.0 min on 32 vCPUs (AMD EPYC).", "Our DFT code, r²SCAN DFPT Γ-point phonons, permittivity and Born charges with their ground state (60 atoms, 48 k-points, further k-points of its own for the field's response): 13 min on 16 vCPUs (AMD EPYC).", "pydefect, finite-size charge corrections, 24 runs: 2 to 4 s each on 4 vCPUs (AMD EPYC), summing to 72 s.", "Its runs, timed or not, include those on the perfect crystal, and the semilocal search for the defect's structures."]}}